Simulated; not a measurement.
{"material": "TaC on O-terminated diamond(111)", "family": "contacts to diamond", "design": {"semiconductor": "diamond", "face": "(111)", "contact": "TaC", "termination": "O"}, "name": "TaC on O-terminated diamond(111)", "semiconductor": "diamond", "semiconductor_face": "(111)", "contact": "TaC", "contact_structure": "rock salt", "contact_space_group": "Fm-3m", "spin": "none, so any magnetic order is left out", "terminating_element": "O", "segregated_element": null, "method": "Periodic cells of alternating semiconductor and contact, each with two interfaces and its own orientation of the contact, which takes the strain. The learned potential PET-MAD chose each cell's endings and arrangement. Our DFT code then relaxed all but the semiconductor's middle in r²SCAN (PAW, 480 eV). A barrier joins r²SCAN's Fermi level to the bulk's HSE06 band edges through the electrostatic potential in that middle, with spin–orbit coupling in the valence edge. It and the interface energy are means of the cell's two interfaces. The interface energy is against the bulk semiconductor and the strained contact, whose strain energy is the learned potential's, at the chemical potentials given, which are in the middle of any range that is left free, and against the pure element for any added atoms. That with no reservoir has each cell at the potentials that favour it least, of those that the two crystals allow. A relaxation has settled once its forces are under 0.12 eV/Å and the next step promises under 0.03 eV, or once they are under 0.35 eV/Å and two steps have gained under 0.03 eV.", "check_against_measurements": {"summary": "This method failed its comparison with measurements on such contacts. Against published hole barriers of 38 contacts on bare or terminated diamond, it was 0.62 eV off (root mean square), and 0.31 eV too high on average. The difference between two contacts or terminations was 0.66 eV off, which ties with the 0.67 eV of predicting none. Compounds and interface energies are unchecked. That comparison came before terminated faces were made to keep their order, and a rerun of most of those cases was no better. The calculated gap is 5.30 eV, against a measured 5.47 (as quoted by Baumann and Nemanich, Journal of Applied Physics 83, 2072, 1998). So these values are this method's, and aren't known to be a real contact's.", "properties": {}}, "notes": ["the interface energy includes the added atoms' binding, against their own gas or crystal, so it can be negative", "every interface is clean and at 0 K; the search lets the outer 3 to 4 Å of each crystal mix, which for a reactive metal can take up most or all of the contact, as that may be only 11 Å thick", "the search is short and can miss the lowest arrangement, and the barriers have no image lowering or band bending", "the k-mesh is shifted to leave out the zone's centre, so states at a band's very edge aren't sampled; a negative barrier means that the Fermi level lies in the band, and its size is rough", "VASP supplied the band edges' small steps from the k-mesh to the true extrema, and the spin–orbit shift", "each face has one terminating atom for each of its outer atoms, and the search favoured arrangements that keep that layer on it under the contact"], "electron_barrier_eV": 3.1, "hole_barrier_eV": 2.2, "hse06_band_gap_eV": 5.3, "interface_energy_J_per_m2": -4.59, "interface_energy_with_no_reservoir_J_per_m2": -4.59, "values_are": "means over the cells", "cells_without_a_result": 0, "barrier_standard_error_eV": 0.37, "barrier_standard_error_is": "from the 0.52 eV by which such a contact's cells usually scatter", "chemical_potentials_against_the_elements_eV": {"C": 0.0, "Ta": -1.49}, "cells": [{"contact_face": "(111)", "contact_strains_percent": [5.6, 5.6], "area_angstrom2": 38.4, "formula": "C160O14Ta24", "electron_barrier_eV": 3.09, "hole_barrier_eV": 2.21, "interface_energy_J_per_m2": -4.57, "k_mesh": [6, 6, 1], "largest_force_eV_per_angstrom": 0.257, "relaxation_settled": true, "thickest_mixed_layer_angstrom": 0.0, "contact_atoms": 44, "contact_atoms_over_3.6_angstrom_from_the_semiconductors": 36, "structure_from_the_learned_potential": {"lattice_angstrom": [[-1.259, 6.541, 0.0], [-5.035, -4.361, 0.0], [-0.014, -2.19, 36.887]], "species": ["Ta", "Ta", "Ta", "Ta", "C", "C", "C", "C", "Ta", "Ta", "Ta", "Ta", "O", "O", "O", "O", "O", "O", "O", "C", "C", "C", "C", "C", "C", "C", "C", "C", "C", "C", "C", "C", "C", "C", "C", "C", "C", "C", "C", "C", "C", "C", "C", "C", "C", "C", "C", "C", "C", "C", "C", "C", "C", "C", "C", "C", "C", "C", "C", "C", "C", "C", "C", "C", "C", "C", "C", "C", "C", "C", "C", "C", "C", "C", "C", "C", "C", "C", "C", "C", "C", "C", "C", "C", "C", "C", "C", "C", "C", "C", "C", "C", "C", "C", "C", "C", "C", "C", "C", "C", "C", "C", "C", "C", "C", "C", "C", "C", "C", "C", "C", "C", "C", "C", "C", "C", "C", "C", "C", "C", "C", "C", "C", "C", "C", "C", "C", "C", "C", "C", "C", "C", "C", "C", "C", "C", "C", "C", "C", "C", "C", "C", "C", "C", "C", "C", "C", "C", "C", "C", "C", "C", "C", "C", "C", "C", "C", "C", "C", "O", "O", "O", "O", "O", "O", "O", "Ta", "Ta", "Ta", "Ta", "C", "C", "C", "C", "Ta", "Ta", "Ta", "Ta", "C", "C", "C", "C", "Ta", "Ta", "Ta", "Ta", "C", "C", "C", "C", "Ta", "Ta", "Ta", "Ta", "C", "C", "C", "C"], "cartesian_positions_angstrom": [[-2.581, -0.782, -15.867], [-5.674, 0.463, -15.866], [-3.052, 2.523, -15.865], [-5.026, -2.901, -15.671], [-2.51, 4.372, -14.616], [-5.112, 2.155, -14.485], [-4.328, -1.136, -14.482], [-1.86, 1.192, -14.48], [-3.764, 0.736, -13.416], [-0.981, -0.428, -13.352], [-1.136, 3.261, -13.354], [-4.16, 3.727, -13.355], [-2.513, 4.369, -12.006], [-3.793, 2.212, -11.974], [-5.037, -0.021, -11.979], [-2.478, 0.012, -11.973], [-3.824, -2.122, -11.876], [-6.209, 2.219, -11.872], [-1.26, 2.114, -11.872], [-2.499, 4.366, -10.55], [-3.767, 2.197, -10.545], [-5.023, -0.002, -10.551], [-2.491, 0.011, -10.544], [-3.767, -2.17, -10.51], [-5.012, -4.348, -10.503], [-1.242, 2.178, -10.503], [-3.762, 0.735, -10.052], [-2.505, 2.917, -10.031], [-2.496, -1.445, -10.024], [-1.242, 5.091, -10.026], [-5.019, 2.92, -9.998], [-5.02, -1.447, -9.997], [-1.238, 0.731, -9.995], [-3.767, 0.734, -8.486], [-2.51, 2.915, -8.485], [-2.497, -1.444, -8.472], [-1.25, 5.087, -8.477], [-5.017, 2.911, -8.47], [-5.027, -1.443, -8.468], [-1.251, 0.725, -8.468], [-2.506, 1.462, -7.965], [-5.026, 1.459, -7.964], [-3.762, -0.722, -7.966], [-3.759, 3.64, -7.959], [-1.251, 3.638, -7.96], [-1.242, -0.723, -7.956], [-5.024, -2.903, -7.959], [-2.512, 1.456, -6.422], [-1.256, -0.73, -6.419], [-5.03, -2.896, -6.419], [-3.766, 3.639, -6.42], [-1.256, 3.638, -6.422], [-5.028, 1.453, -6.422], [-3.77, -0.721, -6.425], [-1.256, 2.188, -5.907], [-3.768, 2.183, -5.909], [-5.029, 0.002, -5.912], [0.005, 0.006, -5.911], [-2.514, 0.002, -5.91], [-2.51, 4.362, -5.905], [-3.766, -2.174, -5.911], [-5.036, 0.001, -4.37], [-3.774, 2.183, -4.363], [-1.26, 2.186, -4.364], [-2.514, 0.003, -4.368], [-2.516, 4.363, -4.366], [-3.773, -2.177, -4.366], [-6.294, 2.184, -4.362], [-5.033, -1.45, -3.854], [-1.256, 5.088, -3.85], [-3.774, 0.726, -3.856], [-5.032, 2.91, -3.852], [-1.26, 0.732, -3.851], [-2.516, 2.912, -3.849], [-2.514, -1.45, -3.853], [-5.036, -1.454, -2.313], [-1.259, 5.088, -2.313], [-3.777, 0.727, -2.313], [-5.036, 2.907, -2.313], [-1.259, 0.727, -2.313], [-2.518, 2.907, -2.313], [-2.518, -1.454, -2.313], [-3.777, -0.727, -1.799], [-5.036, 1.454, -1.799], [-2.518, 1.454, -1.799], [-3.777, 3.634, -1.799], [-5.036, -2.907, -1.799], [-1.259, 3.634, -1.799], [-1.259, -0.727, -1.799], [-3.777, -0.727, -0.257], [-5.036, 1.454, -0.257], [-2.518, 1.454, -0.257], [-3.777, 3.634, -0.257], [-5.036, -2.907, -0.257], [-1.259, 3.634, -0.257], [-1.259, -0.727, -0.257], [-2.518, 0.0, 0.257], [-3.777, 2.18, 0.257], [-1.259, 2.18, 0.257], [-2.518, 4.361, 0.257], [-3.777, -2.18, 0.257], [-5.036, 0.0, 0.257], [-1.259, 6.541, 0.257], [-2.518, 0.0, 1.799], [-3.777, 2.18, 1.799], [-1.259, 2.18, 1.799], [-2.518, 4.361, 1.799], [-3.777, -2.18, 1.799], [-5.036, 0.0, 1.799], [-1.259, 6.541, 1.799], [-1.259, 0.727, 2.313], [-2.518, 2.907, 2.313], [-5.036, -1.454, 2.313], [-1.259, 5.088, 2.313], [-2.518, -1.454, 2.313], [-3.777, 0.727, 2.313], [-5.036, 2.907, 2.313], [-1.258, 0.729, 3.85], [-2.519, 2.91, 3.852], [-5.035, -1.453, 3.854], [-1.259, 5.09, 3.852], [-2.52, -1.451, 3.857], [-3.778, 0.729, 3.855], [-5.037, 2.906, 3.85], [-1.257, 3.634, 4.368], [-3.778, 3.634, 4.364], [-5.036, -2.907, 4.364], [-5.037, 1.452, 4.368], [-2.515, 1.456, 4.365], [-1.261, -0.723, 4.362], [-3.779, -0.721, 4.366], [-3.782, 3.634, 5.905], [-5.044, -2.91, 5.905], [-5.041, 1.449, 5.912], [-2.52, 1.454, 5.906], [-1.261, 3.632, 5.914], [-1.263, -0.725, 5.904], [-3.78, -0.723, 5.912], [-2.518, 4.364, 6.415], [-3.778, 2.174, 6.415], [-3.787, -2.181, 6.41], [-2.518, 0.008, 6.421], [-1.268, 6.538, 6.427], [-1.259, 2.174, 6.427], [-5.043, -0.002, 6.436], [-2.52, 4.362, 7.946], [-3.778, 2.185, 7.946], [-3.785, -2.181, 7.94], [-6.302, 2.179, 7.976], [-2.524, 0.006, 7.971], [-1.26, 2.183, 7.978], [-5.042, -0.0, 7.999], [-5.032, 2.905, 8.448], [-2.527, -1.459, 8.446], [-2.525, 2.916, 8.455], [-1.273, 5.087, 8.496], [-3.781, 0.738, 8.492], [-5.032, -1.458, 8.498], [-1.265, 0.727, 8.497], [-2.583, -1.48, 9.813], [-4.979, 2.864, 9.815], [-2.51, 2.983, 9.821], [-3.77, 0.766, 9.92], [-1.293, 5.077, 9.924], [-5.007, -1.479, 9.925], [-1.258, 0.726, 9.953], [-1.538, -1.019, 11.304], [-2.634, 1.835, 11.302], [-4.644, -2.998, 11.305], [-5.036, -0.0, 11.36], [-3.685, -1.424, 12.425], [-1.902, 3.904, 12.428], [-4.477, 1.878, 12.427], [-1.256, 0.728, 12.564], [-3.775, 3.631, 13.62], [-1.188, 5.875, 13.808], [-3.133, 0.266, 13.809], [-0.714, 2.573, 13.811], [-4.391, -3.25, 14.976], [-1.88, -1.118, 14.974], [-5.034, -0.001, 14.984], [-2.543, 2.182, 14.968], [-1.896, 4.021, 16.157], [-4.373, 1.82, 16.156], [-1.268, 0.72, 16.214], [-3.797, -1.481, 16.18], [-1.262, 5.816, 17.418], [-3.778, 3.628, 17.417], [-0.638, 2.54, 17.417], [-3.141, 0.363, 17.417], [-2.512, 2.184, 18.614], [-5.018, 0.022, 18.653], [-1.886, -1.116, 18.674], [-4.442, -3.279, 18.676], [-1.9, 4.022, 19.86], [-4.425, 1.792, 19.858], [-1.237, 0.722, 19.867], [-3.783, -1.455, 19.851]]}, "structure_relaxed_in_r2scan": {"lattice_angstrom": [[-1.259, 6.541, 0.0], [-5.035, -4.361, 0.0], [-0.052, -2.221, 37.008]], "species": ["Ta", "Ta", "Ta", "Ta", "C", "C", "C", "C", "Ta", "Ta", "Ta", "Ta", "O", "O", "O", "O", "O", "O", "O", "C", "C", "C", "C", "C", "C", "C", "C", "C", "C", "C", "C", "C", "C", "C", "C", "C", "C", "C", "C", "C", "C", "C", "C", "C", "C", "C", "C", "C", "C", "C", "C", "C", "C", "C", "C", "C", "C", "C", "C", "C", "C", "C", "C", "C", "C", "C", "C", "C", "C", "C", "C", "C", "C", "C", "C", "C", "C", "C", "C", "C", "C", "C", "C", "C", "C", "C", "C", "C", "C", "C", "C", "C", "C", "C", "C", "C", "C", "C", "C", "C", "C", "C", "C", "C", "C", "C", "C", "C", "C", "C", "C", "C", "C", "C", "C", "C", "C", "C", "C", "C", "C", "C", "C", "C", "C", "C", "C", "C", "C", "C", "C", "C", "C", "C", "C", "C", "C", "C", "C", "C", "C", "C", "C", "C", "C", "C", "C", "C", "C", "C", "C", "C", "C", "C", "C", "C", "C", "C", "C", "O", "O", "O", "O", "O", "O", "O", "Ta", "Ta", "Ta", "Ta", "C", "C", "C", "C", "Ta", "Ta", "Ta", "Ta", "C", "C", "C", "C", "Ta", "Ta", "Ta", "Ta", "C", "C", "C", "C", "Ta", "Ta", "Ta", "Ta", "C", "C", "C", "C"], "cartesian_positions_angstrom": [[-2.597, -0.78, -15.846], [-5.663, 0.462, -15.862], [-3.049, 2.507, -15.863], [-5.036, -2.91, -15.664], [-2.505, 4.361, -14.638], [-5.077, 2.175, -14.507], [-4.367, -1.138, -14.49], [-1.851, 1.163, -14.49], [-3.769, 0.712, -13.437], [-0.904, -0.423, -13.394], [-1.177, 3.163, -13.394], [-4.208, 3.796, -13.39], [-2.52, 4.362, -12.022], [-3.806, 2.216, -11.984], [-5.06, -0.043, -11.984], [-2.474, 0.002, -11.982], [-3.847, -2.126, -11.856], [-6.217, 2.209, -11.858], [-1.28, 2.098, -11.852], [-2.524, 4.362, -10.568], [-3.787, 2.185, -10.566], [-5.043, -0.011, -10.566], [-2.508, 0.001, -10.564], [-3.79, -2.178, -10.504], [-5.03, -4.358, -10.505], [-1.262, 2.174, -10.5], [-3.779, 0.723, -10.067], [-2.528, 2.91, -10.034], [-2.52, -1.451, -10.033], [-1.263, 5.08, -10.036], [-5.034, 2.906, -10.0], [-5.04, -1.45, -9.995], [-1.261, 0.724, -10.001], [-3.779, 0.73, -8.499], [-2.522, 2.908, -8.483], [-2.508, -1.452, -8.483], [-1.262, 5.076, -8.484], [-5.024, 2.905, -8.472], [-5.036, -1.45, -8.467], [-1.261, 0.723, -8.473], [-2.52, 1.45, -7.969], [-5.038, 1.449, -7.971], [-3.772, -0.722, -7.975], [-3.77, 3.636, -7.96], [-1.261, 3.631, -7.959], [-1.255, -0.728, -7.961], [-5.031, -2.912, -7.962], [-2.522, 1.454, -6.424], [-1.259, -0.729, -6.422], [-5.036, -2.904, -6.424], [-3.777, 3.635, -6.42], [-1.258, 3.633, -6.419], [-5.037, 1.45, -6.426], [-3.777, -0.728, -6.43], [-1.261, 2.179, -5.908], [-3.779, 2.179, -5.909], [-5.032, -0.001, -5.907], [-0.0, 0.001, -5.914], [-2.52, -0.002, -5.912], [-2.517, 4.359, -5.908], [-3.776, -2.18, -5.908], [-5.041, -0.0, -4.365], [-3.783, 2.179, -4.367], [-1.265, 2.182, -4.366], [-2.52, 0.001, -4.37], [-2.523, 4.361, -4.368], [-3.78, -2.183, -4.366], [-6.301, 2.179, -4.372], [-5.038, -1.455, -3.854], [-1.265, 5.088, -3.854], [-3.78, 0.725, -3.854], [-5.042, 2.903, -3.854], [-1.262, 0.728, -3.854], [-2.524, 2.907, -3.854], [-2.522, -1.453, -3.854], [-5.036, -1.454, -2.313], [-1.259, 5.088, -2.313], [-3.777, 0.727, -2.313], [-5.036, 2.907, -2.313], [-1.259, 0.727, -2.313], [-2.518, 2.907, -2.313], [-2.518, -1.454, -2.313], [-3.777, -0.727, -1.799], [-5.036, 1.454, -1.799], [-2.518, 1.454, -1.799], [-3.777, 3.634, -1.799], [-5.036, -2.907, -1.799], [-1.259, 3.634, -1.799], [-1.259, -0.727, -1.799], [-3.777, -0.727, -0.257], [-5.036, 1.454, -0.257], [-2.518, 1.454, -0.257], [-3.777, 3.634, -0.257], [-5.036, -2.907, -0.257], [-1.259, 3.634, -0.257], [-1.259, -0.727, -0.257], [-2.518, 0.0, 0.257], [-3.777, 2.18, 0.257], [-1.259, 2.18, 0.257], [-2.518, 4.361, 0.257], [-3.777, -2.18, 0.257], [-5.036, 0.0, 0.257], [-1.259, 6.541, 0.257], [-2.518, 0.0, 1.799], [-3.777, 2.18, 1.799], [-1.259, 2.18, 1.799], [-2.518, 4.361, 1.799], [-3.777, -2.18, 1.799], [-5.036, 0.0, 1.799], [-1.259, 6.541, 1.799], [-1.259, 0.727, 2.313], [-2.518, 2.907, 2.313], [-5.036, -1.454, 2.313], [-1.259, 5.088, 2.313], [-2.518, -1.454, 2.313], [-3.777, 0.727, 2.313], [-5.036, 2.907, 2.313], [-1.261, 0.727, 3.851], [-2.519, 2.906, 3.855], [-5.034, -1.454, 3.855], [-1.262, 5.086, 3.855], [-2.519, -1.458, 3.854], [-3.778, 0.726, 3.855], [-5.04, 2.904, 3.854], [-1.256, 3.631, 4.367], [-3.78, 3.63, 4.368], [-5.038, -2.909, 4.367], [-5.039, 1.449, 4.37], [-2.517, 1.452, 4.368], [-1.262, -0.726, 4.364], [-3.775, -0.725, 4.37], [-3.773, 3.633, 5.906], [-5.034, -2.908, 5.906], [-5.037, 1.449, 5.914], [-2.515, 1.456, 5.907], [-1.256, 3.635, 5.912], [-1.255, -0.723, 5.904], [-3.777, -0.723, 5.915], [-2.512, 4.368, 6.416], [-3.775, 2.174, 6.417], [-3.778, -2.179, 6.415], [-2.513, 0.007, 6.423], [-1.261, 6.54, 6.429], [-1.25, 2.177, 6.426], [-5.035, -0.002, 6.443], [-2.513, 4.366, 7.944], [-3.771, 2.178, 7.945], [-3.78, -2.18, 7.944], [-6.299, 2.179, 7.98], [-2.518, 0.004, 7.974], [-1.253, 2.175, 7.976], [-5.031, -0.002, 8.012], [-5.025, 2.903, 8.447], [-2.523, -1.459, 8.448], [-2.514, 2.917, 8.447], [-1.265, 5.086, 8.508], [-3.769, 0.737, 8.51], [-5.028, -1.464, 8.512], [-1.26, 0.725, 8.513], [-2.595, -1.482, 9.801], [-4.968, 2.851, 9.799], [-2.497, 2.991, 9.798], [-3.754, 0.77, 9.926], [-1.303, 5.085, 9.927], [-5.009, -1.491, 9.929], [-1.258, 0.725, 9.967], [-1.614, -1.03, 11.337], [-2.601, 1.916, 11.336], [-4.598, -3.07, 11.336], [-5.038, 0.016, 11.381], [-3.733, -1.448, 12.452], [-1.922, 3.926, 12.432], [-4.443, 1.868, 12.434], [-1.268, 0.731, 12.582], [-3.77, 3.637, 13.608], [-1.178, 5.871, 13.789], [-3.146, 0.266, 13.808], [-0.725, 2.584, 13.806], [-4.418, -3.283, 15.0], [-1.907, -1.141, 15.007], [-5.054, -0.02, 15.006], [-2.555, 2.167, 14.99], [-1.924, 3.999, 16.172], [-4.378, 1.782, 16.191], [-1.334, 0.678, 16.268], [-3.87, -1.55, 16.228], [-1.293, 5.801, 17.478], [-3.791, 3.611, 17.474], [-0.666, 2.526, 17.474], [-3.159, 0.344, 17.478], [-2.493, 2.195, 18.681], [-4.988, 0.058, 18.725], [-1.9, -1.126, 18.779], [-4.482, -3.275, 18.759], [-1.918, 4.011, 19.944], [-4.443, 1.792, 19.952], [-1.27, 0.703, 19.961], [-3.807, -1.472, 19.945]]}}, {"contact_face": "(111)", "contact_strains_percent": [5.6, 5.6], "area_angstrom2": 38.4, "formula": "C174O14Ta24", "electron_barrier_eV": 3.11, "hole_barrier_eV": 2.19, "interface_energy_J_per_m2": -4.6, "k_mesh": [6, 6, 1], "largest_force_eV_per_angstrom": 0.259, "relaxation_settled": true, "thickest_mixed_layer_angstrom": 0.0, "contact_atoms": 44, "contact_atoms_over_3.6_angstrom_from_the_semiconductors": 36, "structure_from_the_learned_potential": {"lattice_angstrom": [[-1.259, 6.541, 0.0], [-5.035, -4.361, 0.0], [1.883, 3.269, 38.943]], "species": ["Ta", "Ta", "Ta", "Ta", "C", "C", "C", "C", "Ta", "Ta", "Ta", "Ta", "O", "O", "O", "O", "O", "O", "O", "C", "C", "C", "C", "C", "C", "C", "C", "C", "C", "C", "C", "C", "C", "C", "C", "C", "C", "C", "C", "C", "C", "C", "C", "C", "C", "C", "C", "C", "C", "C", "C", "C", "C", "C", "C", "C", "C", "C", "C", "C", "C", "C", "C", "C", "C", "C", "C", "C", "C", "C", "C", "C", "C", "C", "C", "C", "C", "C", "C", "C", "C", "C", "C", "C", "C", "C", "C", "C", "C", "C", "C", "C", "C", "C", "C", "C", "C", "C", "C", "C", "C", "C", "C", "C", "C", "C", "C", "C", "C", "C", "C", "C", "C", "C", "C", "C", "C", "C", "C", "C", "C", "C", "C", "C", "C", "C", "C", "C", "C", "C", "C", "C", "C", "C", "C", "C", "C", "C", "C", "C", "C", "C", "C", "C", "C", "C", "C", "C", "C", "C", "C", "C", "C", "C", "C", "C", "C", "C", "C", "C", "C", "C", "C", "C", "C", "C", "C", "C", "C", "C", "C", "C", "C", "O", "O", "O", "O", "O", "O", "O", "Ta", "Ta", "Ta", "Ta", "C", "C", "C", "C", "Ta", "Ta", "Ta", "Ta", "C", "C", "C", "C", "Ta", "Ta", "Ta", "Ta", "C", "C", "C", "C", "Ta", "Ta", "Ta", "Ta", "C", "C", "C", "C"], "cartesian_positions_angstrom": [[-1.976, 1.852, -15.867], [-4.381, -0.456, -15.864], [-2.446, 5.154, -15.862], [-5.033, 2.907, -15.672], [-2.514, 0.006, -14.619], [-3.158, 3.183, -14.486], [-5.733, 1.153, -14.483], [-4.946, -2.145, -14.482], [-1.258, 3.638, -13.407], [-2.792, -1.746, -13.359], [-0.863, 0.639, -13.362], [-3.893, 1.112, -13.358], [-2.518, 0.001, -12.01], [-5.025, 0.029, -11.97], [-2.547, 4.355, -11.971], [-1.244, 2.158, -11.972], [-6.23, 2.14, -11.873], [-3.775, 2.263, -11.878], [-3.847, -2.211, -11.875], [-2.518, 0.003, -10.55], [-5.036, 0.005, -10.541], [-1.257, 2.18, -10.543], [-2.524, 4.362, -10.543], [-6.288, 2.182, -10.504], [-3.781, 2.19, -10.509], [-3.785, -2.186, -10.507], [-3.777, 0.73, -10.03], [-1.26, 0.729, -10.028], [-2.522, -1.452, -10.031], [-1.261, 5.087, -10.016], [-5.038, -1.452, -10.015], [-2.52, 2.91, -10.021], [-5.035, 2.909, -9.976], [-3.773, 0.727, -8.481], [-1.265, 0.728, -8.479], [-2.517, -1.448, -8.479], [-1.257, 5.082, -8.471], [-5.037, -1.45, -8.47], [-2.509, 2.908, -8.476], [-5.036, 2.91, -8.456], [-1.259, -0.727, -7.963], [-2.517, 1.454, -7.96], [-3.775, -0.72, -7.962], [-5.04, -2.906, -7.956], [-5.033, 1.452, -7.961], [-3.77, 3.636, -7.96], [-1.259, 3.632, -7.954], [-2.516, 1.455, -6.416], [-1.256, -0.726, -6.418], [-5.034, 1.453, -6.421], [-5.034, -2.905, -6.416], [-3.771, 3.635, -6.417], [-3.771, -0.727, -6.418], [-1.254, 3.636, -6.415], [-3.776, 2.178, -5.905], [-2.514, 0.001, -5.905], [-2.514, 4.362, -5.902], [0.002, 0.001, -5.908], [-1.256, 2.182, -5.905], [-3.772, -2.179, -5.906], [-5.03, 0.001, -5.907], [-3.774, 2.181, -4.365], [-2.514, 4.361, -4.362], [-2.515, 0.003, -4.365], [-6.294, 2.183, -4.368], [-1.262, 2.183, -4.366], [-5.035, 0.0, -4.369], [-3.775, -2.178, -4.366], [-5.036, -1.453, -3.856], [-1.256, 5.091, -3.855], [-3.776, 0.727, -3.856], [-5.034, 2.909, -3.856], [-1.256, 0.73, -3.854], [-2.518, 2.908, -3.853], [-2.515, -1.452, -3.856], [-5.036, -1.454, -2.313], [-1.259, 5.088, -2.313], [-3.777, 0.727, -2.313], [-5.036, 2.907, -2.313], [-1.259, 0.727, -2.313], [-2.518, 2.907, -2.313], [-2.518, -1.454, -2.313], [-3.777, -0.727, -1.799], [-5.036, 1.454, -1.799], [-2.518, 1.454, -1.799], [-3.777, 3.634, -1.799], [-5.036, -2.907, -1.799], [-1.259, 3.634, -1.799], [-1.259, -0.727, -1.799], [-3.777, -0.727, -0.257], [-5.036, 1.454, -0.257], [-2.518, 1.454, -0.257], [-3.777, 3.634, -0.257], [-5.036, -2.907, -0.257], [-1.259, 3.634, -0.257], [-1.259, -0.727, -0.257], [-2.518, 0.0, 0.257], [-3.777, 2.18, 0.257], [-1.259, 2.18, 0.257], [-2.518, 4.361, 0.257], [-3.777, -2.18, 0.257], [-5.036, 0.0, 0.257], [-1.259, 6.541, 0.257], [-2.518, 0.0, 1.799], [-3.777, 2.18, 1.799], [-1.259, 2.18, 1.799], [-2.518, 4.361, 1.799], [-3.777, -2.18, 1.799], [-5.036, 0.0, 1.799], [-1.259, 6.541, 1.799], [-1.259, 0.727, 2.313], [-2.518, 2.907, 2.313], [-5.036, -1.454, 2.313], [-1.259, 5.088, 2.313], [-2.518, -1.454, 2.313], [-3.777, 0.727, 2.313], [-5.036, 2.907, 2.313], [-1.263, 0.728, 3.855], [-2.519, 2.908, 3.856], [-5.037, -1.455, 3.855], [-1.262, 5.085, 3.856], [-2.523, -1.456, 3.855], [-3.776, 0.724, 3.854], [-5.04, 2.903, 3.854], [-5.036, 1.449, 4.365], [-2.521, 1.455, 4.369], [-1.264, -0.727, 4.362], [-1.259, 3.632, 4.37], [-3.779, -0.728, 4.367], [-5.037, -2.909, 4.366], [-3.781, 3.631, 4.365], [-5.046, 1.448, 5.903], [-5.039, -2.912, 5.904], [-1.263, -0.725, 5.9], [-2.525, 1.457, 5.91], [-1.272, 3.635, 5.908], [-3.781, -0.724, 5.907], [-3.782, 3.639, 5.904], [-6.301, 2.178, 6.419], [-3.783, -2.178, 6.415], [-2.527, 4.369, 6.42], [-1.258, 2.179, 6.414], [-5.046, -0.005, 6.416], [-3.791, 2.182, 6.413], [-2.52, 0.001, 6.419], [-1.26, 6.546, 7.958], [-2.521, 4.363, 7.96], [-1.262, 2.177, 7.955], [-3.782, -2.177, 7.96], [-3.782, 2.18, 7.954], [-2.53, 0.001, 7.964], [-5.036, 0.002, 7.959], [-2.521, 2.907, 8.461], [-1.26, 5.096, 8.469], [-5.039, 2.909, 8.472], [-1.262, 0.721, 8.469], [-5.038, -1.454, 8.475], [-2.522, -1.449, 8.476], [-3.786, 0.729, 8.483], [-2.517, 2.909, 9.98], [-1.26, 5.092, 10.014], [-5.041, 2.909, 10.017], [-1.257, 0.724, 10.014], [-5.036, -1.452, 10.026], [-2.521, -1.455, 10.026], [-3.776, 0.724, 10.032], [-2.511, 1.458, 10.504], [-1.265, 3.639, 10.503], [-3.775, 3.625, 10.505], [-5.04, -2.902, 10.543], [-5.033, 1.455, 10.54], [-1.262, -0.732, 10.541], [-3.777, -0.729, 10.552], [-1.314, 3.676, 11.87], [-2.447, 1.491, 11.873], [-3.785, 3.557, 11.872], [-5.008, 1.451, 11.97], [-5.056, -2.884, 11.973], [-1.269, -0.756, 11.972], [-3.778, -0.731, 12.012], [-3.5, 1.02, 13.359], [-5.434, -1.361, 13.363], [-2.406, -1.845, 13.361], [-6.294, 2.177, 13.406], [-4.387, 2.638, 14.478], [-1.817, 4.664, 14.479], [-1.35, 1.418, 14.48], [-3.778, -0.724, 14.619], [-2.517, 2.905, 15.674], [-4.314, -2.578, 15.861], [-1.907, -0.276, 15.862], [-5.107, 0.668, 15.863], [-5.679, -1.11, 17.022], [-3.159, 1.114, 17.029], [-6.294, 2.183, 17.037], [-3.75, 4.355, 17.029], [-4.394, 2.515, 18.234], [-1.912, 4.731, 18.213], [-3.775, -0.734, 18.269], [-1.246, 1.485, 18.21], [-4.403, -2.536, 19.471], [-1.893, -0.362, 19.472], [-5.038, 0.721, 19.471], [-2.514, 2.906, 19.471], [-3.16, 1.062, 20.729], [-5.663, -1.08, 20.668], [-3.752, 4.353, 20.727], [-6.304, 2.212, 20.706], [-4.408, 2.544, 21.907], [-1.916, 4.73, 21.913], [-3.762, -0.705, 21.92], [-1.247, 1.429, 21.912]]}, "structure_relaxed_in_r2scan": {"lattice_angstrom": [[-1.259, 6.541, 0.0], [-5.035, -4.361, 0.0], [1.913, 3.332, 39.054]], "species": ["Ta", "Ta", "Ta", "Ta", "C", "C", "C", "C", "Ta", "Ta", "Ta", "Ta", "O", "O", "O", "O", "O", "O", "O", "C", "C", "C", "C", "C", "C", "C", "C", "C", "C", "C", "C", "C", "C", "C", "C", "C", "C", "C", "C", "C", "C", "C", "C", "C", "C", "C", "C", "C", "C", "C", "C", "C", "C", "C", "C", "C", "C", "C", "C", "C", "C", "C", "C", "C", "C", "C", "C", "C", "C", "C", "C", "C", "C", "C", "C", "C", "C", "C", "C", "C", "C", "C", "C", "C", "C", "C", "C", "C", "C", "C", "C", "C", "C", "C", "C", "C", "C", "C", "C", "C", "C", "C", "C", "C", "C", "C", "C", "C", "C", "C", "C", "C", "C", "C", "C", "C", "C", "C", "C", "C", "C", "C", "C", "C", "C", "C", "C", "C", "C", "C", "C", "C", "C", "C", "C", "C", "C", "C", "C", "C", "C", "C", "C", "C", "C", "C", "C", "C", "C", "C", "C", "C", "C", "C", "C", "C", "C", "C", "C", "C", "C", "C", "C", "C", "C", "C", "C", "C", "C", "C", "C", "C", "C", "O", "O", "O", "O", "O", "O", "O", "Ta", "Ta", "Ta", "Ta", "C", "C", "C", "C", "Ta", "Ta", "Ta", "Ta", "C", "C", "C", "C", "Ta", "Ta", "Ta", "Ta", "C", "C", "C", "C", "Ta", "Ta", "Ta", "Ta", "C", "C", "C", "C"], "cartesian_positions_angstrom": [[-1.995, 1.854, -15.88], [-4.424, -0.459, -15.838], [-2.42, 5.12, -15.859], [-5.035, 2.91, -15.66], [-2.498, -0.01, -14.632], [-3.159, 3.209, -14.485], [-5.709, 1.138, -14.476], [-4.981, -2.177, -14.512], [-1.246, 3.634, -13.427], [-2.884, -1.759, -13.402], [-0.813, 0.581, -13.389], [-3.85, 1.204, -13.403], [-2.519, -0.0, -12.034], [-5.01, 0.032, -11.974], [-2.558, 4.366, -11.984], [-1.24, 2.146, -11.974], [-6.22, 2.128, -11.855], [-3.767, 2.26, -11.855], [-3.851, -2.219, -11.86], [-2.522, 0.001, -10.572], [-5.035, 0.009, -10.56], [-1.253, 2.175, -10.557], [-2.526, 4.362, -10.563], [-6.29, 2.176, -10.505], [-3.779, 2.19, -10.503], [-3.785, -2.184, -10.505], [-3.777, 0.726, -10.035], [-1.264, 0.727, -10.036], [-2.517, -1.45, -10.039], [-1.262, 5.083, -10.022], [-5.04, -1.448, -10.024], [-2.512, 2.91, -10.026], [-5.039, 2.908, -9.977], [-3.773, 0.722, -8.485], [-1.267, 0.728, -8.486], [-2.515, -1.451, -8.486], [-1.261, 5.079, -8.478], [-5.039, -1.45, -8.48], [-2.509, 2.91, -8.481], [-5.037, 2.906, -8.462], [-1.26, -0.727, -7.969], [-2.518, 1.455, -7.965], [-3.776, -0.727, -7.969], [-5.04, -2.907, -7.965], [-5.034, 1.448, -7.964], [-3.772, 3.634, -7.966], [-1.257, 3.632, -7.959], [-2.521, 1.453, -6.421], [-1.258, -0.726, -6.425], [-5.038, 1.449, -6.424], [-5.038, -2.905, -6.424], [-3.775, 3.635, -6.426], [-3.775, -0.728, -6.425], [-1.261, 3.634, -6.421], [-3.78, 2.18, -5.91], [-2.516, -0.001, -5.909], [-2.519, 4.361, -5.909], [-0.0, 0.002, -5.91], [-1.26, 2.18, -5.91], [-3.775, -2.181, -5.91], [-5.035, -0.003, -5.91], [-3.777, 2.179, -4.368], [-2.517, 4.362, -4.368], [-2.519, 0.0, -4.367], [-6.296, 2.18, -4.368], [-1.262, 2.181, -4.369], [-5.036, -0.003, -4.369], [-3.776, -2.181, -4.367], [-5.036, -1.456, -3.854], [-1.257, 5.087, -3.854], [-3.779, 0.725, -3.854], [-5.036, 2.906, -3.855], [-1.259, 0.728, -3.854], [-2.519, 2.908, -3.854], [-2.517, -1.454, -3.854], [-5.036, -1.454, -2.313], [-1.259, 5.088, -2.313], [-3.777, 0.727, -2.313], [-5.036, 2.907, -2.313], [-1.259, 0.727, -2.313], [-2.518, 2.907, -2.313], [-2.518, -1.454, -2.313], [-3.777, -0.727, -1.799], [-5.036, 1.454, -1.799], [-2.518, 1.454, -1.799], [-3.777, 3.634, -1.799], [-5.036, -2.907, -1.799], [-1.259, 3.634, -1.799], [-1.259, -0.727, -1.799], [-3.777, -0.727, -0.257], [-5.036, 1.454, -0.257], [-2.518, 1.454, -0.257], [-3.777, 3.634, -0.257], [-5.036, -2.907, -0.257], [-1.259, 3.634, -0.257], [-1.259, -0.727, -0.257], [-2.518, 0.0, 0.257], [-3.777, 2.18, 0.257], [-1.259, 2.18, 0.257], [-2.518, 4.361, 0.257], [-3.777, -2.18, 0.257], [-5.036, 0.0, 0.257], [-1.259, 6.541, 0.257], [-2.518, 0.0, 1.799], [-3.777, 2.18, 1.799], [-1.259, 2.18, 1.799], [-2.518, 4.361, 1.799], [-3.777, -2.18, 1.799], [-5.036, 0.0, 1.799], [-1.259, 6.541, 1.799], [-1.259, 0.727, 2.313], [-2.518, 2.907, 2.313], [-5.036, -1.454, 2.313], [-1.259, 5.088, 2.313], [-2.518, -1.454, 2.313], [-3.777, 0.727, 2.313], [-5.036, 2.907, 2.313], [-1.262, 0.73, 3.854], [-2.522, 2.908, 3.855], [-5.037, -1.453, 3.854], [-1.261, 5.09, 3.854], [-2.522, -1.453, 3.854], [-3.78, 0.726, 3.854], [-5.04, 2.907, 3.854], [-5.037, 1.453, 4.37], [-2.521, 1.454, 4.369], [-1.263, -0.724, 4.365], [-1.261, 3.634, 4.365], [-3.778, -0.727, 4.372], [-5.037, -2.906, 4.37], [-3.781, 3.634, 4.369], [-5.042, 1.451, 5.911], [-5.039, -2.909, 5.911], [-1.26, -0.726, 5.906], [-2.521, 1.457, 5.911], [-1.266, 3.633, 5.908], [-3.781, -0.725, 5.914], [-3.78, 3.638, 5.912], [-6.298, 2.179, 6.426], [-3.781, -2.179, 6.426], [-2.521, 4.366, 6.426], [-1.258, 2.18, 6.426], [-5.043, -0.004, 6.426], [-3.784, 2.181, 6.42], [-2.519, 0.002, 6.421], [-1.258, 6.542, 7.964], [-2.521, 4.362, 7.966], [-1.259, 2.174, 7.966], [-3.778, -2.176, 7.97], [-3.782, 2.179, 7.96], [-2.523, 0.0, 7.965], [-5.035, 0.004, 7.969], [-2.519, 2.904, 8.464], [-1.26, 5.094, 8.481], [-5.04, 2.908, 8.48], [-1.258, 0.717, 8.48], [-5.034, -1.452, 8.482], [-2.52, -1.447, 8.487], [-3.78, 0.726, 8.488], [-2.515, 2.906, 9.979], [-1.253, 5.093, 10.025], [-5.04, 2.906, 10.024], [-1.252, 0.721, 10.024], [-5.03, -1.455, 10.033], [-2.516, -1.452, 10.037], [-3.776, 0.722, 10.04], [-2.508, 1.456, 10.505], [-1.263, 3.638, 10.504], [-3.774, 3.625, 10.502], [-5.04, -2.902, 10.557], [-5.024, 1.454, 10.562], [-1.257, -0.736, 10.56], [-3.774, -0.73, 10.572], [-1.331, 3.687, 11.855], [-2.442, 1.492, 11.86], [-3.786, 3.554, 11.854], [-4.994, 1.449, 11.983], [-5.053, -2.874, 11.973], [-1.283, -0.758, 11.975], [-3.775, -0.727, 12.034], [-3.413, 1.028, 13.399], [-5.478, -1.313, 13.386], [-2.444, -1.938, 13.405], [-6.303, 2.179, 13.427], [-4.392, 2.603, 14.485], [-1.844, 4.675, 14.475], [-1.313, 1.447, 14.511], [-3.796, -0.719, 14.632], [-2.515, 2.901, 15.66], [-4.298, -2.582, 15.88], [-1.868, -0.27, 15.834], [-5.132, 0.692, 15.86], [-5.665, -1.076, 17.042], [-3.148, 1.122, 17.062], [-6.269, 2.228, 17.063], [-3.737, 4.388, 17.054], [-4.348, 2.555, 18.271], [-1.918, 4.796, 18.232], [-3.71, -0.684, 18.32], [-1.211, 1.563, 18.219], [-4.4, -2.493, 19.535], [-1.879, -0.324, 19.54], [-5.016, 0.734, 19.519], [-2.502, 2.925, 19.514], [-3.169, 1.037, 20.834], [-5.707, -1.075, 20.731], [-3.722, 4.345, 20.821], [-6.33, 2.228, 20.784], [-4.405, 2.554, 21.991], [-1.902, 4.755, 22.0], [-3.751, -0.683, 22.011], [-1.232, 1.48, 21.991]]}}], "run_times": ["structure search with the learned potential PET-MAD, 6 runs (143 to 258 atoms): 986 to 2,150 s each on 16 vCPUs (AMD EPYC, Intel Xeon).", "r²SCAN relaxation in our DFT code, 2 runs (198 to 212 atoms): 196 to 310 s each on 16 vCPUs (AMD EPYC, Intel Xeon).", "r²SCAN single point in our DFT code, 2 runs (198 to 212 atoms): 916 to 1,349 s each on 16 vCPUs (AMD EPYC, Intel Xeon)."]}